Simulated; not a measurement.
{"formula": "Ni5IrGe2", "space_group": "Pbam", "property": "Mössbauer parameters", "of": {"nucleus": "193Ir"}, "method": {"name": "r²SCAN", "program": "dft", "known_error": "These runs use the DFT code's usual PAW data, as the ground state did."}, "notes": ["The hyperfine field rests on the calculated magnetic order, leaves out its orbital and dipolar parts, which can be as large, and isn't given as a value. It has hardly been tested at this nucleus, and may be several times off.", "Spin–orbit coupling is left out, which can move the gradients at and beside Ir. In our tests it moved some heavy elements' by next to nothing, and Bi's in Bi₂Se₃ by over half.", "The gradients are those of the magnetic state, whose order, uneven filling of the orbitals or slight distortion can give a site a gradient or an asymmetry that the structure's symmetry forbids."], "caution": "The crystal's structure or ground state is in some doubt; see the notes after the results.", "values": {"sites": {"Ir": {"isomer_shift_mm_per_s": 0.01, "quadrupole_splitting_mm_per_s": -3.84, "Vzz_1e21_V_per_m2": -24.5, "asymmetry": 0.31, "Vzz_axis": "at 87° to its shortest bond (to Ge)", "contact_hyperfine_field_T": null}}}, "structure": {"cell": {"a": 5.128, "b": 10.201, "c": 3.572}, "sites": [["Ni", "2a", 0, 0, 0], ["Ni", "4g", 0.0131, 0.247, 0], ["Ni", "4h", 0.236, 0.8691, 0.5], ["Ir", "2c", 0, 0.5, 0], ["Ge", "4h", 0.2487, 0.1265, 0.5]], "relaxed_in": "r²SCAN", "starting_structure": "a calculated one from the Alexandria database"}, "ground_state": {"method": "r²SCAN", "program": "dft", "energy_above_hull_meV_per_atom": 25, "magnetic_order": "ferromagnetic"}, "notes_on_the_results": {"notes": ["The parameters are for atoms at rest. Velocities are for the γ ray of 73 keV. The splitting has the sign of eQVzz, for the ground level's tabulated quadrupole moment Q of +751 mb (Stone, IAEA, INDC(NDS)-0833, 2021).", "At Ir the calculation gives a contact hyperfine field of −31.1 T, counted as positive along the crystal's net spin moment.", "By Löwdin's projections in the DFT code, Ir's d orbitals hold 8.12 electrons, and dxy + dx²−y² − (dxz + dyz)/2 − dz² is −0.08, with z along the axis of Vzz. These counts move charge from anions to cations, so they compare only between sites with like neighbours, and to about 0.03 electron. A positive imbalance makes Vzz more positive, but uneven p orbitals, which aren't counted, often outweigh it.", "The isomer shift is against Ir metal, from the density at the nucleus by a straight line that is fitted to the measured shifts of 7 sites. So few sites make the known error itself unsure, and five of them are complex ions, which we calculated in salts of our own choice.", "The remaining notes are on the crystal's structure and ground state.", "DFT often gives a metal weak moments that the real one lacks, so this one's may not be real."]}, "run_times": {"this_property": ["r²SCAN single point with electric field gradients (16 atoms, 1,000 k-points, spin-polarised): 2.3 min on 16 vCPUs (Intel Xeon).", "r²SCAN single point with electric field gradients on a coarser k-mesh as a check (16 atoms, 480 k-points, spin-polarised): 53 s on 16 vCPUs (Intel Xeon).", "r²SCAN single point (16 atoms, 480 k-points, spin-polarised): 1.9 min on 16 vCPUs (Intel Xeon).", "Together these used 81 vCPU-minutes."]}}